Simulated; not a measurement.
{"formula": "Ba2CuIn7", "space_group": "P-4m2", "property": "Bader charges", "method": {"name": "r²SCAN, with Bader's analysis of the density", "program": "our DFT code", "known_error": "In our tests on over 100 crystals, our DFT code's and VASP's mean charges of an element differed by 0.01 e in the median, and by about 0.3 e at most, in perchlorates, where our DFT code's match a calculation with all the electrons."}, "notes": ["Sites are numbered by element in the order of the structure's list, and are given only where an element's atoms differ by 0.05 e or more.", "A Bader charge is not an oxidation state: in a salt it's usually smaller, and in an alloy it also counts how the atoms share the space.", "Our own script averages the atoms' charges, and gives any maximum of the density on a bond between two like atoms of a non-metal or metalloid to those atoms.", "Electrons between the atoms, as in an electride, count as an atom's unless the density has a maximum there."], "values": {"mean_charges_e": {"Ba": 1.25, "Cu": -0.37, "In": -0.3}, "charges_of_unlike_sites_e": {"In1": -0.19, "In2": -0.22, "In3": -0.21, "In4": -0.41, "In5": -0.34}, "mean_basin_volumes_Å3": {"Ba": 29.5, "Cu": 22.2, "In": 29.2}}, "structure": {"cell": {"a": 4.883, "c": 11.995}, "sites": [["Ba", "2g", 0, 0.5, 0.2414], ["Cu", "1a", 0, 0, 0], ["In", "1b", 0.5, 0.5, 0], ["In", "1c", 0.5, 0.5, 0.5], ["In", "1d", 0, 0, 0.5], ["In", "2g", 0, 0.5, 0.6411], ["In", "2g", 0, 0.5, 0.8804]], "relaxed_in": "r²SCAN", "starting_structure": "a calculated one from the Alexandria database"}, "ground_state": {"method": "r²SCAN", "program": "our DFT code", "energy_above_hull_meV_per_atom": 59, "magnetic_order": "none"}, "run_times": {"this_property": ["Our DFT code, r²SCAN single point with Bader charges (10 atoms, 294 k-points): 36 s on 4 vCPUs (AMD EPYC)."]}}